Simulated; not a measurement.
{"formula": "BP", "space_group": "F-43m", "property": "a dopant's or impurity's charge states, levels and formation energy", "of": {"defect": "Ni on B's site"}, "series": ["Guests on B's site in BP (F-43m)", "Ni on B's site in different crystals"], "results": {"r²SCAN": {"method": {"name": "r²SCAN supercell at one k-point, searched from several starting structures in PBEsol, corrected for its size, and set against HSE06's band edges, with the energies of the states that are stable or nearly so from a larger supercell of 128 atoms at four k-points", "program": "VASP 6.6.1 for the supercells and the alignment of the band edges, and our DFT code for the host's permittivities, gap in HSE06 and competing phases, with our own scripts for the search, the relaxations and the size correction", "known_error": "As it's run here, against 45 measured levels of 3d metals on a site (19 in Si or Ge), this method was 0.21 eV off on average, or 17% of the gap (101% at worst), and mostly too high, where guessing mid-gap is 24% off. Any that it didn't find in the gap (8) count as at its edge. That missed our pass mark, since it often mistook the change from one guest to another. As it's run here, 30 levels of 3d metals were 0.19 eV from measured ones on average, or 22% of their mean depth, and mostly too high. Any that it didn't find in the gap (1) count as at its edge. The tests of the method as it's run here weren't blind: the calculation, and our rules for which values count, were refined after results on those cases had been seen, though nothing was fitted to them. With earlier builds and no larger supercell, a blind test passed our mark on 28 levels of Ti to Cu, nearly all in tetrahedral semiconductors, whose depths were 0.18 eV from measured ones on average (21% of the mean depth), though both in gaps of over 3.5 eV were 0.8 eV too high. Formation energies were checked only for 8 interstitial 3d metals in Si, and were 0.43 eV (16%) from measured ones on average, and mostly too low.", "formation_energies": "They are VASP's, all lowered by 0.02 eV, which is our DFT code's difference from it on single points at a charge of 0, each with its own elements. That is because VASP's PAW files here are lighter."}, "values": {"host_band_gap_in_HSE06_eV": 1.96, "stable_charges": [1, 0, -1], "transition_levels": [{"charges": "+1/0", "above_valence_band_eV": 0.53, "below_conduction_band_eV": 1.43}, {"charges": "0/-1", "above_valence_band_eV": 1.18, "below_conduction_band_eV": 0.78}], "formation_energy_with_fermi_level_at_valence_band_top_eV": {"+1": 2.19, "0": 2.72, "-1": 3.9, "-2": 5.99}, "formation_energy_with_fermi_level_in_mid_gap_eV": 2.72, "growth_for_these_energies": {"favours_the_defect": "most", "chemical_potentials_from_elements_at_0_K_eV": {"Ni": -0.66, "B": -0.66}, "in_equilibrium_with": ["solid NiP₂ from the Materials Project", "solid Ni₅P₄ from the Materials Project"]}, "unpaired_electrons": {"+1": 0, "0": 1, "-1": null}, "capture_of_a_carrier": {"check_of_the_relaxation_energy": {"method": "r²SCAN in VASP, on its own structures, corrected for each cell's size", "in_the_first_supercell_at_one_k_point_eV": 0.1, "in_128_atoms_with_four_k_points_eV": 0.07, "note": "With those four the defect's level is a partly filled band, which can hide a real Jahn–Teller distortion, so that cell's value may itself be too low."}, "charge_before": -1, "captures": "hole", "zero_phonon_line_eV": 1.18, "relaxation_energy_eV": 0.1, "mean_phonon_energy_meV": 79, "huang_rhys_factor": 1.3, "classical_barrier_to_nonradiative_capture_eV": 2.75, "emission_peak_if_radiative_eV": 1.07, "emission_width_at_300_K_eV": 0.22}}, "bader_charges": {"method": "Bader's partition of r²SCAN's density in our DFT code, on VASP's structures and spins, in units of e. They are usually much smaller than formal charges.", "by_the_cell's_charge": {"+1": {"guest": 0.08, "atom_that_it_replaces": 0.67, "nearest_neighbours": [{"element": "P", "count": 4, "mean_charge": -0.57, "in_the_perfect_crystal": -0.67}]}, "0": {"guest": 0.04, "atom_that_it_replaces": 0.67, "nearest_neighbours": [{"element": "P", "count": 4, "mean_charge": -0.56, "in_the_perfect_crystal": -0.67}]}, "−1": {"guest": 0.05, "atom_that_it_replaces": 0.67, "nearest_neighbours": [{"element": "P", "count": 4, "mean_charge": -0.54, "in_the_perfect_crystal": -0.67}]}}}, "second_code": {"method": "Our DFT code repeated the stable states in r²SCAN as single points on VASP's structures and spins, with its own PAW files and its own energies of the elements. It then searched each for a lower electronic state, with the spin free and the atoms held. The structures, the band edges, any change in a larger supercell and any hydrogen-like estimate are taken from the first calculation, so those aren't checked.", "levels_above_valence_band": {"(+1/0)": {"VASP_eV": 0.53, "dft_eV": 0.52, "difference_as_percent_of_the_gap": -0.4}, "(0/−1)": {"VASP_eV": 1.18, "dft_eV": 1.16, "difference_as_percent_of_the_gap": -0.9}}, "formation_energy_from_the_elements_in_mid_gap": {"VASP_eV": 2.73, "dft_eV": 2.72, "difference_as_percent": -0.6}, "search_by_charge": {"+1": "It found no state more than 0.05 eV lower.", "0": "It found no state more than 0.05 eV lower.", "−1": "It found no state more than 0.05 eV lower."}}, "g0w0": {"method": "Our DFT code ran G₀W₀ from r²SCAN, without spin–orbit coupling, on the host's own cell, with a k-mesh of 5×5×5, and on the defect's closed shells, with the supercell's 54 sites and one k-point. A closed shell's quasiparticle gives the level with the atoms held, and our own code corrects that for the cell's size, taking its charge as a point. VASP's energy of the relaxation that follows is added where an electron leaves, and subtracted where one arrives. A level that takes several electrons at once is the mean of its steps. These levels weren't converged in the cell's size or checked against measurements, and a d or f level can depend strongly on the functional from which G₀W₀ starts.", "host's_gap_eV": 2.15, "levels": {"(+1/0)": {"r²SCAN's_level_as_percent_of_HSE06's_gap": 27, "G₀W₀'s_level_above_its_valence_band_eV": 0.47, "as_percent_of_its_gap": 22, "steps": [{"from_charge": 1, "to_charge": 0, "G₀W₀'s_level_with_the_atoms_held_eV": 0.68, "r²SCAN's_relaxation_energy_eV": 0.16, "change_in_a_larger_supercell_eV": -0.05}]}}}}, "HSE06": {"method": {"name": "HSE06 supercell at one k-point, with the atoms relaxed from where r²SCAN left them after a search in PBEsol, and also from where the other hybrid did, and corrected for its size, with r²SCAN's changes of energy in a larger supercell of 128 atoms at four k-points", "program": "Our DFT code, after the semilocal runs in VASP 6.6.1, with our own scripts for the search, the relaxations and the size correction", "known_error": "As it's run here, against 45 measured levels of 3d metals on a site (19 in Si or Ge), this method was 0.18 eV off on average, or 16% of the gap (101% at worst), where guessing mid-gap is 24% off. Any that it didn't find in the gap (7) count as at its edge. That missed our pass mark, since it often mistook the change from one guest to another. As it's run here, 30 levels of 3d metals were 0.18 eV from measured ones on average, or 21% of their mean depth. Any that it didn't find in the gap (5) count as at its edge. The tests of the method as it's run here weren't blind: the calculation, and our rules for which values count, were refined after results on those cases had been seen, though nothing was fitted to them."}, "values": {"host_band_gap_eV": 1.96, "stable_charges": [1, 0, -1], "transition_levels": [{"charges": "+1/0", "above_valence_band_eV": 0.33, "below_conduction_band_eV": 1.63}, {"charges": "0/-1", "above_valence_band_eV": 0.91, "below_conduction_band_eV": 1.05}]}}, "DD-RSH-CAM": {"method": {"name": "DD-RSH-CAM supercell at one k-point, with the atoms relaxed from where r²SCAN left them after a search in PBEsol, and also from where the other hybrid did, and corrected for its size, with r²SCAN's changes of energy in a larger supercell of 128 atoms at four k-points", "program": "Our DFT code, after the semilocal runs in VASP 6.6.1, with our own scripts for the search, the relaxations and the size correction", "known_error": "As it's run here, against 42 measured levels of 3d metals on a site (19 in Si or Ge), this method was 0.23 eV off on average, or 19% of the gap (89% at worst), where guessing mid-gap is 24% off. Any that it didn't find in the gap (7) count as at its edge. That missed our pass mark, since it often mistook the change from one guest to another. It gave no value for 3 more. As it's run here, 27 levels of 3d metals were 0.44 eV from measured ones on average, or 51% of their mean depth. We count that as a miss. Any that it didn't find in the gap (7) count as at its edge. It gave no value for 3 more, which may be the harder ones. The tests of the method as it's run here weren't blind: the calculation, and our rules for which values count, were refined after results on those cases had been seen, though nothing was fitted to them."}, "values": {"host_band_gap_eV": 1.95, "stable_charges": [1, 0, -1], "transition_levels": [{"charges": "+1/0", "above_valence_band_eV": 0.43, "below_conduction_band_eV": 1.52}, {"charges": "0/-1", "above_valence_band_eV": 0.76, "below_conduction_band_eV": 1.19}], "capture_of_a_carrier": {"check_of_the_relaxation_energy": {"method": "r²SCAN in VASP, on its own structures, corrected for each cell's size", "in_the_first_supercell_at_one_k_point_eV": 0.12, "in_128_atoms_with_four_k_points_eV": 0.07, "note": "With those four the defect's level is a partly filled band, which can hide a real Jahn–Teller distortion, so that cell's value may itself be too low."}, "charge_before": 0, "captures": "electron", "zero_phonon_line_eV": 1.19, "relaxation_energy_eV": 0.13, "mean_phonon_energy_meV": 81, "huang_rhys_factor": 1.6, "classical_barrier_to_nonradiative_capture_eV": 2.13, "emission_peak_if_radiative_eV": 1.06, "emission_width_at_300_K_eV": 0.25}}}}, "formation_energy_from_the_elements_in_mid_gap": {"about": "The guest comes from its element at 0 K, and any atom that it replaces returns to its own, so no compound limits their chemical potentials. The Fermi level is in the middle of HSE06's gap, and each method has its own lowest charge there. The elements have r²SCAN's structures and magnetic orders in each method, but for weak moments and moves worth under 0.05 eV, and any change that r²SCAN found in a larger supercell is added in each, unless the notes on HSE06 say otherwise. Unless it's noted otherwise, the r²SCAN and rev-vdW-DF2 values are VASP's, shifted by our DFT code's difference from it on single points in r²SCAN. The HSE06 value comes from the same code and supercells as its levels, with no dispersion forces. The rev-vdW-DF2 value comes from single points in VASP on r²SCAN's structures and spins, at each charge within 0.5 eV of the lowest in r²SCAN. HSE06's and rev-vdW-DF2's formation energies haven't been checked against measurements. The charge in mid-gap is 0 in r²SCAN, −1 in HSE06, 0 in rev-vdW-DF2. HSE06's value rests on elemental Ni, and a hybrid is poorly suited to a magnetic metal.", "r²SCAN": {"program": "VASP, shifted towards our DFT code", "charge": 0, "energy_eV": 2.72}, "HSE06": {"program": "our DFT code", "charge": -1, "energy_eV": 2.82, "by_charge_with_fermi_level_at_valence_band_top_eV": {"+1": 2.56, "0": 2.89, "−1": 3.8}}, "rev-vdW-DF2": {"program": "VASP, shifted towards our DFT code", "charge": 0, "energy_eV": 2.71}, "agreement": {"on_the_sign": "they agree", "spread_eV": 0.11, "spread_as_percent_of_the_mean_size": 4}}, "explaining_quantities": {"about": "These are for the first supercell, and the charges that came out stable, except those whose energy is only an estimate. Each functional relaxes from the last one's structure, and stops once it's predicted to gain under 8 meV more (16 in r²SCAN, after its first step), so distances may be a few hundredths of an Å off its own minimum, or still the last one's. One k-point can split bonds that should be equal, by as much as 6% for a soft centre in a narrow gap, and so a splitting of that size doesn't show a real distortion. A guest's move off its site may be false too. Orbitals are Kohn–Sham ones at the supercell's one k-point, which misses the band edges, and count from that functional's own valence-band top with no correction for the cell's charge, so they aren't transition levels. The nearest atoms needn't all be bonded.", "host_band_edges_on_r²SCAN's_structure_with_the_mean_potentials_aligned": {"r²SCAN": {"valence_band_top_eV": 0.0, "conduction_band_bottom_eV": 1.44}, "HSE06": {"valence_band_top_eV": -0.38, "conduction_band_bottom_eV": 1.58}}, "host_static_permittivity_in_r²SCAN_principal_values": [8.8, 8.8, 8.8], "r²SCAN": {"moments_and_shares": "within VASP's atomic spheres", "nearest_atoms_of_the_replaced_atom_Å": {"P": [1.96, 1.96, 1.97, 1.97]}, "by_charge": {"+1": {"no_atom_moved_in_this_functional": true, "nearest_atoms_Å": {"P": [2.06, 2.06, 2.15, 2.16]}, "guest_off_its_site_Å": 0.24, "largest_move_of_a_host_atom_Å": 0.25, "the_cell's_moment_μB": 0, "highest_filled_orbital": {"eV": -0.47, "percent_on_the_guest": 31}, "lowest_empty_orbital": {"eV": 0.54, "percent_on_the_guest": 42}}, "0": {"no_atom_moved_in_this_functional": true, "nearest_atoms_Å": {"P": [2.07, 2.07, 2.11, 2.12]}, "guest_off_its_site_Å": 0.18, "largest_move_of_a_host_atom_Å": 0.21, "the_cell's_moment_μB": 1, "moment_on_the_guest_μB": 0.43, "highest_filled_orbital": {"eV": 0.29, "percent_on_the_guest": 40}, "lowest_empty_orbital": {"eV": 0.88, "percent_on_the_guest": 51}}, "-1": {"is_settled": false, "no_atom_moved_in_this_functional": true, "nearest_atoms_Å": {"P": [2.06, 2.06, 2.1, 2.1]}, "guest_off_its_site_Å": 0.15, "largest_move_of_a_host_atom_Å": 0.18, "the_cell's_moment_μB": 2, "moment_on_the_guest_μB": 0.79, "highest_filled_orbital": {"eV": 0.78, "percent_on_the_guest": 35}, "lowest_empty_orbital": {"eV": 1.21, "percent_on_the_guest": 55}}}}, "HSE06": {"moments_and_shares": "Hirshfeld's and Voronoi's, in our DFT code", "nearest_atoms_of_the_replaced_atom_Å": {"P": [1.96, 1.96, 1.97, 1.97]}, "by_charge": {"+1": {"nearest_atoms_Å": {"P": [2.07, 2.07, 2.17, 2.18]}, "guest_off_its_site_Å": 0.26, "largest_move_of_a_host_atom_Å": 0.27, "the_cell's_moment_μB": 0, "highest_filled_orbital": {"eV": -0.56, "percent_on_the_guest": 14}, "lowest_empty_orbital": {"eV": 1.15, "percent_on_the_guest": 29}}, "0": {"nearest_atoms_Å": {"P": [2.09, 2.09, 2.13, 2.13]}, "guest_off_its_site_Å": 0.18, "largest_move_of_a_host_atom_Å": 0.23, "the_cell's_moment_μB": 1, "moment_on_the_guest_μB": 0.6, "highest_filled_orbital": {"eV": 0.13, "percent_on_the_guest": 21}, "lowest_empty_orbital": {"eV": 1.37, "percent_on_the_guest": 24}}, "-1": {"nearest_atoms_Å": {"P": [2.09, 2.09, 2.12, 2.12]}, "guest_off_its_site_Å": 0.16, "largest_move_of_a_host_atom_Å": 0.21, "the_cell's_moment_μB": 2, "moment_on_the_guest_μB": 1.03, "highest_filled_orbital": {"eV": 0.59, "percent_on_the_guest": 18}, "lowest_empty_orbital": {"eV": 2.07, "percent_on_the_guest": 40}}}}, "DD-RSH-CAM": {"moments_and_shares": "Hirshfeld's and Voronoi's, in our DFT code", "nearest_atoms_of_the_replaced_atom_Å": {"P": [1.96, 1.96, 1.97, 1.97]}, "by_charge": {"+1": {"nearest_atoms_Å": {"P": [2.16, 2.16, 2.19, 2.19]}, "guest_off_its_site_Å": 0.12, "largest_move_of_a_host_atom_Å": 0.3, "the_cell's_moment_μB": 2, "moment_on_the_guest_μB": 1.55, "highest_filled_orbital": {"eV": -0.18, "percent_on_the_guest": 14}, "lowest_empty_orbital": {"eV": 0.94, "percent_on_the_guest": 10}}, "0": {"nearest_atoms_Å": {"P": [2.13, 2.13, 2.19, 2.19]}, "guest_off_its_site_Å": 0.19, "largest_move_of_a_host_atom_Å": 0.26, "the_cell's_moment_μB": 1, "moment_on_the_guest_μB": 1.4, "highest_filled_orbital": {"eV": -0.04, "percent_on_the_guest": 14}, "lowest_empty_orbital": {"eV": 1.15, "percent_on_the_guest": 12}}, "-1": {"nearest_atoms_Å": {"P": [2.12, 2.12, 2.15, 2.15]}, "guest_off_its_site_Å": 0.17, "largest_move_of_a_host_atom_Å": 0.25, "the_cell's_moment_μB": 2, "moment_on_the_guest_μB": 1.54, "highest_filled_orbital": {"eV": 0.44, "percent_on_the_guest": 12}, "lowest_empty_orbital": {"eV": 2.58, "percent_on_the_guest": 5}}}}}, "structure": {"host": {"relaxed_in": "r²SCAN", "relaxed_by": "our DFT code", "cell": {"a": 4.536}, "sites": [["B", "4a", 0, 0, 0], ["P", "4c", 0.25, 0.25, 0.25]], "starting_structure": "a measured one from the Crystallography Open Database"}, "defect_in_r²SCAN": {"supercell_vectors_Å": [[-6.804, 0.0, 6.804], [0.0, 6.804, 6.804], [-6.804, 6.804, 0.0]], "the_16_nearest_atoms_from_the_guest_by_charge_Å": {"+1": [["P", 1.3, -1.32, -0.9], ["P", -1.31, 1.32, -0.9], ["P", 1.16, 1.17, 1.39], ["P", -1.17, -1.17, 1.39], ["B", 2.29, -0.01, -2.02], ["B", -2.29, 0.01, -2.02], ["B", -0.02, 2.29, -2.02], ["B", 0.02, -2.3, -2.02], ["B", 2.27, 2.27, 0.19], ["B", -2.28, -2.28, 0.19], ["B", -2.34, 2.33, 0.28], ["B", 2.33, -2.34, 0.28], ["B", 2.26, -0.01, 2.48], ["B", -0.01, 2.26, 2.48], ["B", -2.26, 0.01, 2.48], ["B", 0.0, -2.27, 2.48]], "0": [["P", -1.27, 1.28, -1.01], ["P", 1.27, -1.29, -1.01], ["P", 1.14, 1.15, 1.36], ["P", -1.14, -1.15, 1.36], ["B", 2.29, -0.02, -2.11], ["B", -2.29, 0.01, -2.11], ["B", -0.02, 2.29, -2.11], ["B", 0.02, -2.3, -2.11], ["B", 2.25, 2.25, 0.15], ["B", -2.25, -2.26, 0.15], ["B", -2.31, 2.31, 0.18], ["B", 2.31, -2.32, 0.18], ["B", 2.26, -0.01, 2.44], ["B", -2.26, 0.0, 2.44], ["B", -0.01, 2.26, 2.44], ["B", 0.0, -2.27, 2.44]], "-1, not settled": [["P", 1.26, -1.27, -1.04], ["P", -1.26, 1.26, -1.04], ["P", 1.16, 1.17, 1.3], ["P", -1.16, -1.17, 1.3], ["B", -2.29, 0.02, -2.13], ["B", 2.29, -0.02, -2.13], ["B", -0.03, 2.29, -2.13], ["B", 0.03, -2.29, -2.13], ["B", -2.28, -2.28, 0.14], ["B", 2.28, 2.28, 0.14], ["B", -2.31, 2.31, 0.15], ["B", 2.31, -2.31, 0.15], ["B", -2.27, -0.01, 2.41], ["B", 2.27, 0.01, 2.41], ["B", 0.01, 2.27, 2.41], ["B", -0.01, -2.27, 2.41]]}}}, "notes": {"on all the methods": ["Charges from +1 to −3 were calculated, in a supercell of 54 atoms whose images lie 9.6 Å apart. There, at one mean-value k-point, away from Γ, VASP relaxed 39 defect structures with PBEsol, and then, with r²SCAN, the best at each charge that the defect held. A relaxation stops, often at its first step in the second functional, once it is predicted to gain under 4 meV more in the first or 8 meV in the second (16 after its first step), and that gain is counted. One that runs out of steps may have up to 50 meV left. The size correction (after Kumagai and Oba) uses a static permittivity of 8.8. Of the structures in PBEsol, 16 began from random distortions, at charges of +1, 0, −1 and −2. Where PBEsol left other forms near the best there, the lowest few were relaxed in r²SCAN too. That stage found no clearly lower state that is counted. At the end the best structure was also tried with the net moment that a hybrid had found in a first pass: 2 μB at +1 and 2 μB at −1. Each was relaxed in r²SCAN in the first supercell and, if it was sound there, in the larger one, which decides. That lowered r²SCAN's own state by 0.15 eV at −1. At +1 it gave no clearly lower state that is counted in r²SCAN. No such find was supplied at other charges, whose changes in the larger supercell stay as they were.", "Only the nearest neighbours are listed, so longer bonds may be left out.", "Every value leaves out spin–orbit coupling, which in r²SCAN hardly changes the host's gap.", "The host was relaxed with its symmetry kept. On a coarser k-mesh that both codes took, VASP's gap with the supercell's PAW files differs from our DFT code's in HSE06 by −0.009 eV (−0.5%), and in DD-RSH-CAM by +0.012 eV (+0.6%).", "DD-RSH-CAM's share of exact exchange comes from the electronic permittivity in r²SCAN, and wasn't made self-consistent. Fitted to the screening in the random-phase approximation on r²SCAN's bands, its inverse range is 1.42 Å⁻¹.", "The search can still miss a lower structure. In 91 settled defects of a random sample, twelve further random starting structures at each charge that they held lowered the least energy at some Fermi level by over 0.1 eV in 11, in r²SCAN's first supercell. The median of those falls was 0.4 eV (17% of the gap), and the largest 1.9 eV. Counting unstable charges too, 27 of 424 states fell by over 0.1 eV. This record's values include no such further random structures.", "To scale any error here, 0.1 eV is 5.1% of this crystal's gap in HSE06. The tests and other runs of ours that the methods' notes cite mostly used earlier builds of the programs."], "on r²SCAN": ["Aligned by the mean electrostatic potential, HSE06's valence-band top lies 0.38 eV below r²SCAN's, and its conduction-band bottom 0.14 eV above r²SCAN's, whose gap is 1.44 eV with the supercell's settings. Unless it is said below, a deep level stays put while those edges move, so its depth changes by that edge's shift.", "With r²SCAN, VASP also relaxed the states that are stable or nearly so in a larger supercell, of 128 atoms whose images lie 12.8 Å apart, and corrected them likewise. That changed their energies by +0.34 eV at +1, +0.29 eV at 0, +0.06 eV at −1 and −0.02 eV at −2. In that cell they and the perfect crystal were last relaxed with four k-points in place of one, which by itself changed their energies by up to 0.26 eV. The results include those changes, while the structures and the relaxation that follows a capture are the first cell's. Any other charge takes the change of the nearest one that was repeated. Counting from the valence-band top, the first cell alone gave (+1/0) at 0.58 eV; (0/−1) at 1.41 eV. A still larger cell might move (0/−1) and the formation energy by up to as much again, either way.", "At a charge of −1, with two unpaired electrons and 55% of the atoms' spin on one Ni, it has 4 P at 2.06 to 2.10 Å, where B had 4 P at 1.96 Å. At a charge of 0, with one unpaired electron and 58% of the atoms' spin on one Ni, it has 4 P at 2.07 to 2.12 Å, where B had 4 P at 1.96 Å. At a charge of +1, it has 4 P at 2.06 to 2.16 Å, where B had 4 P at 1.96 Å.", "At a charge of −1 the defect can capture a hole from the valence-band top, which frees 1.18 eV. The atoms then move, by 0.6 amu^½ Å in mass-weighted distance, and give 0.10 eV to phonons, so the emission peaks at 1.07 eV. By the forces that set off that motion, the phonons' mean energy is 79 meV, and so the Huang–Rhys factor is 1.3. That makes the band 0.21 eV wide at half its height in the cold, and 0.22 eV at 300 K. The two states' parabolas cross 2.8 eV up, which is the classical barrier to capture without light. Any error in HSE06's gap passes into these energies. Stiff modes rule the phonons' mean energy, so the Huang–Rhys factor is a lower bound. This isn't the light of a transition within Ni's own d or f shells, which wasn't calculated. In our tests of an earlier version of this method in GaN, emission peaks were 0.15 to 0.9 eV too low, or 4 to 26% of its gap.", "Where Ni has a partly filled d or f shell, its levels are less sure, since r²SCAN misplaces such a shell. The spin isn't settled, since in the first supercell, with no unpaired electrons the charge of −1 lies only about 0.01 eV higher than with two.", "With the Fermi level at the valence-band top, the formation energy is 9.23 eV at a charge of −3. By these runs that charge is never stable, and in a larger cell the defect may not keep it.", "The chemical potentials rest on energies at 0 K in r²SCAN, by our DFT code, of the elements, the host and any competing phases, each relaxed within its symmetry and searched for lower magnetic states in small cells. Those phases were picked from lists of known and predicted crystals by earlier calculations and learned potentials' estimates, so one may have been missed. Unmeasured cells that seem to be only the host with a little of the guest weren't counted."], "on HSE06": ["Our DFT code then relaxed the perfect cell and nine of the defect's structures in HSE06, on the same lattice. The perfect cell's atoms hardly moved. The valence-band top is the perfect cell's highest level, moved by HSE06's step from its k-point to the true top, and the gap of 2.0 eV is HSE06's by our DFT code.", "At each structure's end our DFT code searched for a lower electronic state, with the net spin free. The atoms were held in that search, so it can miss a state that is lower only once they have moved. For the states that count it found none more than 0.03 eV lower.", "At a charge of +1 the defect was also relaxed from the structure and spin that it has in DD-RSH-CAM, which gave no clearly lower state that it holds tightly.", "With r²SCAN, VASP also relaxed the states that are stable or nearly so in a larger supercell, of 128 atoms whose images lie 12.8 Å apart, and corrected them likewise. That changed their energies by +0.34 eV at +1, +0.29 eV at 0, +0.06 eV at −1 and −0.02 eV at −2. In that cell they and the perfect crystal were last relaxed with four k-points in place of one, which by itself changed their energies by up to 0.26 eV. HSE06 wasn't run in that cell, and its energies at those charges are given the same changes. A still larger cell might move a level by up to as much again, either way. Any other charge takes the change of the nearest one that was repeated.", "Counting from the valence-band top, the study from r²SCAN's energies, in the same gap, has (+1/0) at 0.53 eV; (0/−1) at 1.18 eV.", "At a charge of −1, with two unpaired electrons and 52% of the atoms' spin on one Ni, it has 4 P at 2.09 to 2.12 Å, where B had 4 P at 1.96 Å. At a charge of 0, with one unpaired electron and 58% of the atoms' spin on one Ni, it has 4 P at 2.09 to 2.13 Å, where B had 4 P at 1.96 Å. At a charge of +1, it has 4 P at 2.07 to 2.18 Å, where B had 4 P at 1.96 Å, and lies 0.3 Å off the site.", "The defect's own relaxation in HSE06 gained 0.01 eV at +1, 0.01 eV at 0, 0.01 eV at −1, 0.01 eV at −2 and 0.01 eV at −3.", "The atoms then move, by 0.6 amu^½ Å in mass-weighted distance, and give 0.16 eV to phonons, so the emission peaks at 0.90 eV. By the forces that set off that motion, the phonons' mean energy is 77 meV, and so the Huang–Rhys factor is 2.0. That makes the band 0.26 eV wide at half its height in the cold, and 0.27 eV at 300 K. The two states' parabolas cross 1.3 eV up, which is the classical barrier to capture without light. Any error in HSE06's gap passes into these energies. Stiff modes rule the phonons' mean energy, so the Huang–Rhys factor is a lower bound. This isn't the light of a transition within Ni's own d or f shells, which wasn't calculated. This hybrid's light, as it's calculated here, wasn't checked against measurement.", "Where Ni has a partly filled d or f shell, its levels are less sure, since its starting structures and spins come from semilocal functionals, and a hybrid too can misplace such a shell."], "on DD-RSH-CAM": ["Our DFT code then relaxed the perfect cell and nine of the defect's structures in DD-RSH-CAM, on the same lattice. The perfect cell's atoms hardly moved. The valence-band top is the perfect cell's highest level, moved by DD-RSH-CAM's step from its k-point to the true top, and the gap of 2.0 eV is DD-RSH-CAM's by our DFT code. DD-RSH-CAM's share of exact exchange falls from 100% at short range to 11% at long range, which is the inverse of the crystal's electronic permittivity, and is half way between at 0.3 Å.", "At each structure's end our DFT code searched for a lower electronic state, with the net spin free. The atoms were held in that search, so it can miss a state that is lower only once they have moved. At a charge of −1 the state that counts is that search's, with two unpaired electrons, and lies 0.86 eV below the state with no net spin from which the search began, which is part of its gain on relaxing. At a charge of −3 it found a state 0.19 eV lower, with a net moment of 2.0 μB, which isn't counted, since a carrier is in a band or a wide orbital there, which gains too much by exchange with itself in so small a cell.", "At a charge of +1 the defect was also relaxed from the structure and spin that it has in HSE06, which gave no clearly lower state that it holds tightly.", "With r²SCAN, VASP also relaxed the states that are stable or nearly so in a larger supercell, of 128 atoms whose images lie 12.8 Å apart, and corrected them likewise. That changed their energies by +0.34 eV at +1, +0.29 eV at 0, +0.06 eV at −1 and −0.02 eV at −2. In that cell they and the perfect crystal were last relaxed with four k-points in place of one, which by itself changed their energies by up to 0.26 eV. DD-RSH-CAM wasn't run in that cell, and its energies at those charges are given the same changes. A still larger cell might move a level by up to as much again, either way. Any other charge takes the change of the nearest one that was repeated. But the hybrid's state takes +0.07 eV at +1 instead, which is r²SCAN's change for another of its structures or spins.", "As the Fermi level rises through the gap, the defect's charge goes from +1 to 0, then −1. (+1/0) lies 0.43 eV above the valence-band top and 1.52 eV below the conduction-band bottom. (0/−1) lies 0.76 eV above the valence-band top and 1.19 eV below the conduction-band bottom.", "Counting from the valence-band top, the study from r²SCAN's energies, in HSE06's gap of 2.0 eV, has (+1/0) at 0.53 eV; (0/−1) at 1.18 eV. That puts (+1/0) 1.43 eV and (0/−1) 0.78 eV below HSE06's conduction-band bottom.", "At a charge of −1, with two unpaired electrons and 77% of the atoms' spin on one Ni, it has 4 P at 2.12 to 2.15 Å, where B had 4 P at 1.96 Å. At a charge of 0, with one unpaired electron and 73% of the atoms' spin on one Ni, it has 4 P at 2.13 to 2.19 Å, where B had 4 P at 1.96 Å. At a charge of +1, with two unpaired electrons and 76% of the atoms' spin on one Ni, it has 4 P at 2.16 to 2.19 Å, where B had 4 P at 1.96 Å.", "The defect's own relaxation in DD-RSH-CAM gained 0.21 eV at +1, 0.16 eV at 0, 0.89 eV at −1, 0.09 eV at −2 and 0.01 eV at −3.", "At a charge of 0 the defect can capture an electron from the conduction-band bottom, which frees 1.19 eV. The atoms then move, by 0.5 amu^½ Å in mass-weighted distance, and give 0.13 eV to phonons, so the emission peaks at 1.06 eV. By the forces that set off that motion, the phonons' mean energy is 81 meV, and so the Huang–Rhys factor is 1.6. That makes the band 0.24 eV wide at half its height in the cold, and 0.25 eV at 300 K. The two states' parabolas cross 2.1 eV up, which is the classical barrier to capture without light. Any error in DD-RSH-CAM's gap passes into these energies. Stiff modes rule the phonons' mean energy, so the Huang–Rhys factor is a lower bound. This isn't the light of a transition within Ni's own d or f shells, which wasn't calculated. This hybrid's light, as it's calculated here, wasn't checked against measurement.", "Where Ni has a partly filled d or f shell, its levels are less sure, since its starting structures and spins come from semilocal functionals, and a hybrid too can misplace such a shell."]}, "run_times": ["HSE06 single point, with a search for lower states, in our DFT code, 2 runs (54 atoms): 62 to 201 s each on 8 vCPUs (AMD EPYC, Intel Xeon).", "HSE06 relaxation, with a search for lower states, in our DFT code, 10 runs (54 atoms): 48 to 872 s each on 8 vCPUs (AMD EPYC, Intel Xeon).", "HSE06 band edges of the host in our DFT code (2 atoms): 5 s on 16 vCPUs (AMD EPYC).", "DD-RSH-CAM single point, with a search for lower states, in our DFT code, 2 runs (54 atoms): 201 to 336 s each on 8 vCPUs (AMD EPYC, Intel Xeon).", "DD-RSH-CAM relaxation, with a search for lower states, in our DFT code, 10 runs (54 atoms): 33 to 1,314 s each on 8 vCPUs (AMD EPYC, Intel Xeon).", "DD-RSH-CAM band edges of the host in our DFT code (2 atoms): 6 s on 16 vCPUs (AMD EPYC).", "HSE06 single point of a reference in our DFT code, 2 runs (1 to 12 atoms): 17 to 94 s each on 8 vCPUs (AMD EPYC).", "r²SCAN single point, with a search for lower states, in our DFT code, 4 runs (54 atoms): 30 to 90 s each on 8 vCPUs (AMD EPYC, Intel Xeon).", "r²SCAN single point of a reference in our DFT code, 2 runs (1 to 12 atoms): 4 to 7 s each on 8 vCPUs (AMD EPYC).", "G₀W₀ of the host in our DFT code (2 atoms): 17 s on 16 vCPUs (Intel Xeon).", "G₀W₀ of a doped supercell in our DFT code (54 atoms): 47 s on 16 vCPUs (Intel Xeon)."]}